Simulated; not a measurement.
{"formula": "YWO4Br", "space_group": "P-1", "property": "effective masses", "method": {"name": "r²SCAN without spin–orbit coupling or phonons, as the bare bands' conductivity masses, averaged over each edge's carriers at 300 K", "program": "The DFT code and BoltzTraP2 26.3.1", "known_error": "In our tests against HSE06 with spin–orbit coupling, r²SCAN's mean masses were 8% off for the electrons of 12 semiconductors and 13% off for the holes of nine, which were mostly too light."}, "notes": ["A carrier's mass is the harmonic mean over directions.", "The distance to the next band is the least at one k-point, among the states within 0.1 eV of the edge.", "Spin–orbit coupling on its heavy atoms can change the masses markedly.", "Values are capped at 50 mₑ. A heavier mass is only rough, and the interpolation's noise can make it far too light.", "Coordinates of k are in the reciprocal axes of the conventional cell.", "The remaining notes are on the crystal's structure and ground state.", "The gap in r²SCAN is typically 20 to 30% too narrow, by our tests."], "structure": {"cell": {"a": 6.967, "b": 7.25, "c": 10.884, "alpha": 102.76, "beta": 108.29, "gamma": 94.81}, "sites": [["Y", "2i", 0.1239, 0.337, 0.2342], ["Y", "2i", 0.1676, 0.1025, 0.7313], ["W", "2i", 0.224, 0.8166, 0.1329], ["W", "2i", 0.2675, 0.5847, 0.6252], ["O", "2i", 0.092, 0.0092, 0.1839], ["O", "2i", 0.1468, 0.6303, 0.1976], ["O", "2i", 0.1579, 0.7791, 0.7025], ["O", "2i", 0.1526, 0.7371, 0.9573], ["O", "2i", 0.1608, 0.5024, 0.4474], ["O", "2i", 0.2284, 0.3946, 0.6966], ["O", "2i", 0.4669, 0.349, 0.3337], ["O", "2i", 0.4919, 0.8885, 0.2038], ["Br", "2i", 0.2364, 0.9894, 0.478], ["Br", "2i", 0.3142, 0.2786, 0.0177]], "relaxed_in": "r²SCAN", "starting_structure": "a calculated one from the Materials Project"}, "values": {"electron_mass_mₑ": 1.7, "electron_masses_by_direction_mₑ": {"at 21° from b": 1.4, "at 18° from the normal to the bc plane": 1.8, "at 15° from [011]": 2.2}, "electron_density_of_states_mass_mₑ": 1.7, "effective_density_of_conduction_states_at_300_K_per_cm3": 5.3e+19, "conduction_bottom_at": "zone-boundary point k = (0.5, 0, −0.5)", "distance_to_the_next_conduction_band_eV": 0.15, "hole_mass_mₑ": 1.2, "hole_masses_by_direction_mₑ": {"along a": 0.4, "at 5° from b": "over 50", "normal to the ab plane": "over 50"}, "hole_density_of_states_mass_mₑ": 5.8, "effective_density_of_valence_states_at_300_K_per_cm3": 3.5e+20, "valence_top_at": "zone-boundary point k = (0, 0.5, −0.5)", "distance_to_the_next_valence_band_eV": 0.5}, "ground_state": {"method": "r²SCAN", "program": "dft", "energy_above_hull_meV_per_atom": 0, "magnetic_order": "none"}, "notes_on_the_results": {"notes": ["Holes, whose edge lies at the zone-boundary point k = (0, 0.5, −0.5): 0.40 mₑ along a, 680 at 5° from b and 3700 normal to the ab plane, with a harmonic mean of 1.19. Their density-of-states mass, with all bands and valleys, is 5.80 mₑ. At the edge's own wavevector, the next band lies 0.64 eV lower. Among the states within 0.1 eV of the edge, that vertical distance falls to about 0.50 eV."]}, "run_times": {"this_property": ["r²SCAN single point with band energies, 5 runs (28 atoms, 24 k-points): from 15 s (bands at 61 k-points) to 52 s (bands at 320 k-points) on 16 vCPUs (AMD EPYC), summing to 3.4 min.", "BoltzTraP2, band interpolation and Boltzmann transport (28 atoms, 5 bands, 580 irreducible k-points): 5 s on 4 vCPUs (AMD EPYC).", "Together these used 54 vCPU-minutes."]}}